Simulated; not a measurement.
{"formula": "K4BeO3", "space_group": "P-1", "property": "refractive index and optical absorption", "method": {"name": "r²SCAN by independent particles, moved to HSE06's gap, without excitons, local fields, phonons or spin–orbit coupling", "program": "dft", "known_error": "In our tests on 54 crystals with direct gaps over 1.2 eV, it missed the refractive index measured below the gap by 3% on average, while Abbe numbers were about a quarter too high, and absorption near the edge was often only half the measured."}, "notes": ["The onsets share the error of HSE06's gap. In our tests on 150 semiconductors to which it gave 1 to 4 eV, HSE06 missed the measured gap by 0.3 eV on average, and was up to about 1 eV too narrow in ionic ones.", "The remaining notes are on the crystal's structure and ground state.", "The gap in r²SCAN is typically 20 to 30% too narrow, by our tests."], "structure": {"cell": {"a": 6.316, "b": 6.348, "c": 8.274, "alpha": 70.65, "beta": 78.26, "gamma": 64.83}, "sites": [["K", "2i", 0.1394, 0.2957, 0.1364], ["K", "2i", 0.2614, 0.9664, 0.6071], ["K", "2i", 0.2808, 0.5565, 0.4011], ["K", "2i", 0.2996, 0.8015, 0.0033], ["Be", "2i", 0.3113, 0.3034, 0.7663], ["O", "2i", 0.0699, 0.2751, 0.7963], ["O", "2i", 0.3266, 0.5256, 0.8009], ["O", "2i", 0.4617, 0.8868, 0.303]], "relaxed_in": "r²SCAN", "starting_structure": "a guess, made by putting other elements into another crystal's structure, and relaxing or resizing it with learned potentials"}, "values": {"refractive_index_at_long_wavelengths": 1.64, "electronic_permittivity": 2.69, "refractive_index_at_589_nm": 1.67, "refractive_index_at_589_nm_by_polarisation": {"at 49° from b": 1.66, "at 39° from c": 1.67, "at 22° from a": 1.68}, "birefringence_at_long_wavelengths": 0.02, "birefringence_at_589_nm": 0.025, "abbe_number": 28, "onset_of_direct_absorption_at_1_per_μm_eV": 3.92, "onset_above_band_gap_eV": 0.43, "onset_of_direct_absorption_at_10_per_μm_eV": 5.68, "direct_absorption_at_589_nm_per_μm": 0, "efficiency_of_an_ideal_solar_cell_0.5_μm_thick_by_direct_absorption_percent": 0.1}, "ground_state": {"method": "r²SCAN", "program": "dft", "energy_above_hull_meV_per_atom": 0, "magnetic_order": "none"}, "notes_on_the_results": {"notes": ["Every transition is moved up by 0.92 eV, which makes the least direct gap 3.52 eV, as in HSE06. The band gap in HSE06 is 3.49 eV, and without phonons nothing is absorbed between the two.", "The transition across r²SCAN's least direct gap, at Γ, is forbidden or nearly so: its Kane energy 2|p|²/m is under 0.01 eV. The first transition at that point whose mean Kane energy is 1 eV or more lies 1.73 eV higher.", "Direct absorption that is under 1 per μm, but can still matter in a thick piece, begins at the least direct gap of 3.52 eV.", "Some polarisation reaches 1 per μm at 3.88 eV, and at 4.46 eV all of them do, a spread of 0.58 eV. The first polarisation lies at 23° from b and the last at 34° from c, 90° apart.", "Up to 11 eV, the mean ε₂, smoothed by 0.1 eV, has peaks of 0.69 at 4.7 eV and 2.5 at 8.8 eV."]}, "run_times": {"this_property": ["HSE06 single point with band energies (16 atoms, 32 k-points, bands at 1 k-point): 35 s on 16 vCPUs (Intel Xeon).", "r²SCAN single point with independent-particle optics (16 atoms, 60 k-points, 113 bands, k·p interpolation between the k-points): 90 s on 4 vCPUs (Intel Xeon).", "r²SCAN single point with independent-particle optics (16 atoms, 60 k-points, 1 k-point for the optics, 28 empty bands): 35 s on 4 vCPUs (Intel Xeon).", "Together these used 18 vCPU-minutes."]}}